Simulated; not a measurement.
{"title": "Surface group's replacement, on hydroxylated bixbyite In₂O₃(111), with 3.4 bridging OH per nm²: AcOH replaces a surface OH with OAc, releasing H₂O", "sort": "surface group's replacement", "process": "Steps of this sort occur in a surface's treatment before or during atomic layer deposition. These molecules and this surface are one of many combinations that were calculated for comparison, and need not be a working process.", "equation": "OH* + AcOH → OAc* + H₂O", "notation": "A star marks what is bound to the surface.", "surface": "hydroxylated bixbyite In₂O₃(111), with 3.4 bridging OH per nm²", "molecules": ["AcOH, acetic acid", "H₂O, water"], "series": [{"series": "on several surfaces: AcOH replaces a surface OH with OAc, releasing H₂O", "what_changes": "the surface", "here": "hydroxylated bixbyite In₂O₃(111), with 3.4 bridging OH per nm²"}, {"series": "on hydroxylated bixbyite In₂O₃(111), with 3.4 bridging OH per nm²: HY replaces a surface OH with Y, releasing H₂O", "what_changes": "the molecule HY", "here": "AcOH"}], "method": {"slab": "The slab was cut from the bulk crystal, with 3 trilayers, of which the lowest is held. Water was split on it, at places that were sought with the learned potential PET-MAD and ranked in r²SCAN+rVV10. Its back has the same ending, which is held too. The cell has r²SCAN+rVV10's own lattice constants. For this record DFT relaxed all but the 49 held atoms of the slab's 138 (In₄₈H₁₂O₇₈), in a periodic cell of 14.32 by 14.32 Å at 120° (1.78 nm²) that is 27.5 Å high.", "dft": "Plane-wave PAW DFT in our DFT code, with a cutoff of 540 eV (around which the plane waves fade out), the Γ point alone, Gaussian smearing of 0.01 eV and a dipole correction. Each gas is one molecule in a box, at the same cutoff. Structures were converged on r²SCAN+rVV10's own forces, to 0.03 eV/Å unless a doubt says otherwise, by our optimiser, in which a learned potential only chooses the next point. Each energy is then a single point with a search for lower electronic states, magnetic ones included. The values in HSE06-D3(BJ), rev-vdW-DF2, RPBE and ωB97M-V are such single points on r²SCAN+rVV10's structures, and not those methods' own minima or saddles. RPBE has no dispersion term, so can put a state that dispersion binds, as it does a large adsorbed molecule, far too high.", "search": "Paths were searched with the potential PET-MAD (PET-MAD-S 1.6, learned from r²SCAN without spin), with D3(BJ) added. From 4 choices of reacting atoms it relaxed 224 poses with the bonds half made, tried to climb from 32 of them to saddles, and drove the bonds from 20 other starts, and found 20 paths, repeats included. The choices were of these sorts: in place of an OH bonded to two In, with the molecule's hydrogen going straight to the OH; in place of an OH bonded to two In, with the acid's other oxygen binding. A second learned potential made 161 further searches for saddles and relaxed 200 poses of the adsorbed gas. 2 of the lowest paths were then tried in DFT. The record gives one that runs downhill from the gas if there is one, and otherwise the lowest, preferring those without side reactions. A lower path, or another reaction altogether, may exist. Any barrier between the gas and the path's start wasn't searched for in DFT.", "zero_point_terms": "They are harmonic, from the vibrations of 18 atoms at and around the reacting bonds, with all the others held. Each is for r²SCAN+rVV10's own states, and needn't suit a method whose value is between others. None is given for a value whose free molecule isn't wholly among those atoms.", "warnings": "The optimiser's points go through the program's interface for dynamics, which can warn of a trajectory's energy whenever the search jumps to an unrelated structure. A real change of electronic state at a given structure shows against its single point, and is then listed as a doubt."}, "known_errors": ["This sort of step hasn't been checked against measurements. Where 17 of our saddles' energies from the gas were set against experiments, mostly for small molecules on silicon and metals, r²SCAN+rVV10 was off by 0.38 eV on average (70% of their mean size), and too low in 16. On the same structures the error was 0.30 eV (55%) in rev-vdW-DF2, 0.28 eV (51%) in RPBE.", "In 97 random steps of this kind, searched with one potential, a second search with twice the tries found a path more than 0.1 eV lower, or one with no barrier, in 16, where barriers averaged 0.9 eV. Three slower ones hadn't ended, and neither search can find a mechanism that wasn't among its routes.", "On our structures, mostly of non-metals, VASP's single points repeated 133 of r²SCAN+rVV10's barriers to 0.008 eV on average (1% of their mean size), and 159 reaction energies to 0.012 eV (1%). A finer k-mesh moved such values by under 0.01 eV on average (under 1%), and by 0.17 eV at most.", "Energies are electronic ones, extrapolated to no smearing, with no zero-point, thermal or entropy terms and no spin–orbit coupling. They hold for this slab and coverage, and the slab's size wasn't varied for this case."], "doubts": ["Some of these results are doubtful; see the notes after them."], "reacting_bonds": {"site_and_mechanism": "in place of an OH bonded to two In, with the acid's other oxygen binding", "bonds_to_form": ["H146–O130", "In115–O141"], "bonds_to_break": ["O142–H146"], "bonds_free_to_break_or_stay": ["In109–O130", "In115–O130"]}, "outcome": "No barrier was found along this path. DFT followed it downhill to the reacted state. It starts 0.26 eV below the reactants apart, with the gas's nearest atom 2.7 Å from one of the surface's. That took a rough scan of the bonds' lengths out of a shallow minimum, which rose by no more than 0.06 eV. The gas can also stay whole, as the adsorbed complex, and the barrier from that is unknown. The path's largest rise is from the path's end to the products apart.", "values": [{"quantity": "barrier from the path's start to its end"}, {"quantity": "largest rise"}, {"quantity": "adsorption energy", "definition": "The energy of the adsorbed complex less that of the reactants apart. It's negative where the gas binds, before it reacts. Only places near the reacting sites were searched.", "eV": {"r²SCAN+rVV10": -1.24, "HSE06-D3(BJ)": -1.19, "rev-vdW-DF2": -1.04, "RPBE": -0.33, "ωB97M-V": -1.14}, "agreement": "The slab's 4 methods with dispersion agree on the sign, and span 0.20 eV, or 16% of r²SCAN+rVV10's value. RPBE, without dispersion, has the same sign as r²SCAN+rVV10."}, {"quantity": "reaction energy"}, {"quantity": "reaction energy to the lowest product found"}, {"quantity": "reaction energy before anything leaves"}, {"quantity": "desorption energy of what leaves"}], "states": {"about": "All of these are r²SCAN+rVV10's, unless a key names another method. An atom's number is its place in the cell, and a bonded neighbour is any atom within about 1.3 times the sum of the covalent radii, which at a saddle can be a mere contact. Energies count from the surface before the step, with any arriving gas far away. Stiff vibrations are the harmonic ones above 1300 cm⁻¹, of the atoms around the reacting bonds alone. A slab's gap and edges are those of the whole thin slab at its k-points, surface states and underside included, so they aren't the material's own. Where a molecule has no bound empty level, its LUMO is a state of its box. The dipole is the whole cell's, and is positive where its positive end is on top.", "in_order": [{"state": "the surface before the step", "is": "a minimum", "lengths_Å": {"In109–O130": 2.29, "In115–O130": 2.25}, "stiff_vibrations_per_cm": [3812, 3833], "bonded_neighbours_Å": {"In109": "O118 2.16, O95 2.17, O122 2.21, O84 2.24, O99 2.27, O130 2.29", "In115": "O95 2.09, O96 2.15, O124 2.17, O130 2.25, O92 2.28, O128 2.31", "O130": "H138 0.96, In115 2.25, In109 2.29"}, "bader_charges_e": {"In109": 1.97, "In115": 1.97, "O130": -1.25}, "gap_eV": {"r²SCAN+rVV10": 1.77, "HSE06-D3(BJ)": 2.74}, "band_edges_from_the_vacuum_eV": {"r²SCAN+rVV10": {"highest_filled": -5.77, "lowest_empty": -4.0}, "HSE06-D3(BJ)": {"highest_filled": -6.43, "lowest_empty": -3.69}}, "dipole_e_Å": 0.02}, {"state": "the arriving gas", "is": "a molecule of C₂H₄O₂", "lengths_Å": {"O142–H146": 0.97}, "stiff_vibrations_per_cm": [1334, 1800, 3735], "bonded_neighbours_Å": {"O141": "C140 1.20", "O142": "H146 0.97, C140 1.36", "H146": "O142 0.97"}, "bader_charges_e": {"O141": -1.23, "O142": -1.15, "H146": 0.59}, "homo_lumo_gap_eV": {"r²SCAN+rVV10": 6.05, "HSE06-D3(BJ)": 7.23}}, {"state": "the adsorbed complex", "is": "a minimum off the path, the lowest that was found with the gas whole, which may lie at another site", "energy_eV": -1.24, "lengths_Å": {"O142–H146": 1.06, "O141–In104": 2.29, "H146–O130": 1.44}, "stiff_vibrations_per_cm": [1372, 1539, 1608, 2094, 3761, 3811], "bonded_neighbours_Å": {"In104": "O119 2.11, O99 2.11, O101 2.20, O80 2.24, O96 2.27, O141 2.29", "O130": "H138 0.97, In115 2.37, In109 2.42", "O141": "C140 1.24, In104 2.29", "O142": "H146 1.06, C140 1.29", "H146": "O142 1.06"}, "bader_charges_e": {"In104": 1.96, "O130": -1.24, "O141": -1.28, "O142": -1.24, "H146": 0.65, "sum over the atoms from the gas": -0.04}, "gap_eV": {"r²SCAN+rVV10": 1.78, "HSE06-D3(BJ)": 2.75}, "dipole_e_Å": 0.1, "other_bonds_since_the_reactants": "In104–O141 formed"}, {"state": "the path's start", "is": "no minimum, but the point from which DFT's free relaxation began, as the potential's search placed it", "energy_eV": -0.26, "lengths_Å": {"H146–O130": 2.97, "In115–O141": 4.89, "O142–H146": 0.97, "In109–O130": 2.34, "In115–O130": 2.26}}, {"state": "the path's end", "is": "a minimum", "energy_eV": -1.65, "lengths_Å": {"H146–O130": 0.99, "In115–O141": 2.26, "O142–H146": 1.7, "In109–O130": 2.27, "In115–O130": 4.18}, "stiff_vibrations_per_cm": [1394, 1536, 1644, 3307, 3620, 3814], "bonded_neighbours_Å": {"In109": "O95 2.14, O118 2.16, O84 2.16, O122 2.18, O130 2.27, O99 2.30", "In115": "O95 2.11, O96 2.13, O124 2.16, O92 2.22, O141 2.26, O128 2.35", "O130": "H138 0.97, H146 0.99, In109 2.27", "O141": "C140 1.26, In115 2.26", "O142": "C140 1.28, In104 2.27", "H146": "O130 0.99"}, "bader_charges_e": {"In109": 1.96, "In115": 1.98, "O130": -1.21, "O141": -1.27, "O142": -1.29, "H146": 0.63}, "gap_eV": {"r²SCAN+rVV10": 1.8, "HSE06-D3(BJ)": 2.77}, "dipole_e_Å": -0.04, "other_bonds_since_the_reactants": "In104–O142 formed"}, {"state": "the surface after the step", "is": "a minimum", "lengths_Å": {"In115–O141": 2.21}, "stiff_vibrations_per_cm": [1406, 1566, 3817], "bonded_neighbours_Å": {"In109": "O118 2.10, O95 2.13, O84 2.13, O122 2.17, O99 2.25", "In115": "O95 2.11, O96 2.13, O124 2.16, O141 2.21, O92 2.23, O128 2.32", "O141": "C140 1.27, In115 2.21", "O142": "C140 1.26, In104 2.21"}, "bader_charges_e": {"In109": 1.91, "In115": 1.99, "O141": -1.29, "O142": -1.27}, "gap_eV": {"r²SCAN+rVV10": 1.77, "HSE06-D3(BJ)": 2.74}, "band_edges_from_the_vacuum_eV": {"r²SCAN+rVV10": {"highest_filled": -5.77, "lowest_empty": -4.0}, "HSE06-D3(BJ)": {"highest_filled": -6.44, "lowest_empty": -3.7}}, "dipole_e_Å": -0.01, "other_bonds_since_the_reactants": "In104–O142 formed"}, {"state": "the leaving gas", "is": "a molecule of H₂O", "lengths_Å": {"H146–O130": 0.96}, "stiff_vibrations_per_cm": [1642, 3810, 3913], "bonded_neighbours_Å": {"O130": "H138 0.96, H146 0.96", "H146": "O130 0.96"}, "bader_charges_e": {"O130": -1.13, "H146": 0.57}, "homo_lumo_gap_eV": {"r²SCAN+rVV10": 7.22, "HSE06-D3(BJ)": 7.97}}]}, "structures": {"about": "Positions in Å of the reacting groups and the atoms that hold them, with the vacuum along +z. The slab is periodic in its plane, so two bonded atoms may be printed a cell apart. The minima and saddles are r²SCAN+rVV10's.", "the path's start": "O84 6.88 0.05 12.14; O92 12.64 0.94 13.32; O95 9.14 0.84 13.47; O96 10.76 -1.74 13.51; O99 7.55 -2.19 13.84; In104 9.27 -3.34 13.95; In109 7.34 0.00 14.33; In115 10.84 0.18 14.48; O118 5.38 -0.79 14.77; O122 7.06 2.12 14.90; O124 10.89 2.28 15.05; O128 12.62 -0.93 15.43; O130 9.10 -0.42 15.81; H138 9.02 0.17 16.57; C139 11.24 -1.03 21.35; C140 11.18 -1.06 19.85; O141 12.10 -0.80 19.11; O142 9.97 -1.45 19.40; H143 10.30 -0.68 21.77; H144 12.07 -0.41 21.67; H145 11.40 -2.05 21.71; H146 10.01 -1.47 18.43", "the path's end": "O84 6.86 0.08 12.12; O92 12.69 0.95 13.28; O95 9.08 0.73 13.66; O96 10.79 -1.73 13.51; O99 7.47 -2.14 13.77; In104 9.25 -3.27 14.05; In109 7.13 0.08 14.26; In115 10.96 0.18 14.44; O118 5.25 -0.82 14.80; O122 7.00 2.18 14.84; O124 10.92 2.27 14.99; O128 12.80 -0.98 15.33; O130 7.36 -0.48 16.45; H138 6.42 -0.76 16.46; C139 10.81 -2.59 17.83; C140 10.06 -1.86 16.75; O141 10.41 -0.68 16.45; O142 9.11 -2.48 16.18; H143 11.44 -1.93 18.41; H144 11.42 -3.35 17.33; H145 10.11 -3.12 18.47; H146 7.89 -1.31 16.39"}, "notes_on_the_results": {"doubts": ["The old group bridged, but at the path's end O141 has no bond to In109. "]}, "run_times": ["search for the step's paths with the learned potential PET-MAD and D3(BJ) (146 atoms): 5,649 s on 16 vCPUs (AMD EPYC).", "first guesses at the step's saddles with the learned potential PET-MAD and D3(BJ) (146 atoms): 766 s on 16 vCPUs (AMD EPYC).", "searches for saddles and their ends with a learned potential, and not DFT, 3 runs (146 atoms): 28 to 608 s each on one shared H100.", "turning groups about their bonds, with no energies: 3 s on 4 vCPUs (AMD EPYC).", "relaxations with a learned potential, and not DFT, 2 runs (143 to 146 atoms): 25 to 58 s each on one shared H100.", "checks of the proposed structures with the learned potential PET-MAD and D3(BJ), 2 runs (146 atoms): 56 to 390 s each on 8 vCPUs (AMD EPYC, Intel Xeon).", "r²SCAN+rVV10 relaxation in our DFT code, with the learned potential PET-MAD choosing the steps, 11 runs (138 to 146 atoms): 57 to 514 s each on 16 vCPUs (AMD EPYC, Intel Xeon).", "r²SCAN+rVV10 single point in our DFT code, with a search for lower electronic states, 13 runs (138 to 146 atoms): 74 to 345 s each on 16 vCPUs (AMD EPYC, AMD EPYC 9755, Intel Xeon).", "r²SCAN+rVV10 relaxation of a molecule in our DFT code, with the learned potential PET-MAD choosing the steps, 2 runs (3 to 8 atoms): 23 to 31 s each on 8 vCPUs (AMD EPYC, Intel Xeon).", "r²SCAN+rVV10 single point of a molecule in our DFT code, with a search for lower electronic states, 2 runs (3 to 8 atoms): 13 to 24 s each on 8 vCPUs (AMD EPYC).", "r²SCAN+rVV10 search for saddles and their ends in our DFT code, with the learned potential PET-MAD choosing the steps (146 atoms): 7,027 s on 16 vCPUs (AMD EPYC).", "search for the lowest product with the learned potential PET-MAD and D3(BJ) (146 atoms): 656 s on 16 vCPUs (AMD EPYC).", "rev-vdW-DF2 single point in our DFT code, with a search for lower electronic states, 2 runs (138 to 143 atoms): 68 to 109 s each on 16 vCPUs (AMD EPYC).", "RPBE single point in our DFT code, with a search for lower electronic states, 2 runs (138 to 143 atoms): 53 to 167 s each on 16 vCPUs (AMD EPYC, Intel Xeon).", "HSE06-D3(BJ) single point in our DFT code, with a search for lower electronic states (143 atoms): 20 s on one H100.", "ωB97M-V single point in our DFT code, with a search for lower electronic states (143 atoms): 40 s on one H100.", "rev-vdW-DF2 single point of a molecule in our DFT code, with a search for lower electronic states, 2 runs (3 to 8 atoms): 19 to 23 s each on 8 vCPUs (AMD EPYC, Intel Xeon).", "RPBE single point of a molecule in our DFT code, with a search for lower electronic states, 2 runs (3 to 8 atoms): 10 to 16 s each on 8 vCPUs (AMD EPYC, Intel Xeon).", "HSE06-D3(BJ) single point of a molecule in our DFT code, with a search for lower electronic states, 2 runs (3 to 8 atoms): 25 to 26 s each on 8 vCPUs (AMD EPYC, Intel Xeon).", "ωB97M-V single point of a molecule in our DFT code, with a search for lower electronic states, 2 runs (3 to 8 atoms): 69 to 116 s each on 8 vCPUs (Intel Xeon).", "HSE06-D3(BJ) single point in our DFT code, with a search for lower electronic states (138 atoms): 20 s on one H200.", "ωB97M-V single point in our DFT code, with a search for lower electronic states (138 atoms): 40 s on one H200.", "rev-vdW-DF2 single points on 3 structures in our DFT code, with a search for lower electronic states (146 atoms): 208 s on 16 vCPUs (AMD EPYC).", "RPBE single points on 3 structures in our DFT code, with a search for lower electronic states (146 atoms): 209 s on 16 vCPUs (Intel Xeon).", "HSE06-D3(BJ) single points on 3 structures in our DFT code, with a search for lower electronic states (146 atoms): 54 s on one H100.", "ωB97M-V single points on 3 structures in our DFT code, with a search for lower electronic states (146 atoms): 115 s on one H100.", "r²SCAN+rVV10 force constants by finite differences in our DFT code, 4 runs (138 to 146 atoms): 1,049 to 2,988 s each on 16 vCPUs (AMD EPYC, Intel Xeon).", "r²SCAN+rVV10 force constants by finite differences in our DFT code, 2 runs (3 to 8 atoms): 74 to 117 s each on 8 vCPUs (Intel Xeon)."]}